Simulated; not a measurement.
{"formula": "FeCm3O6", "space_group": "Cmc2_1", "property": "electric field gradients and quadrupole couplings", "method": {"name": "r²SCAN+U (U = 2.5 eV on Fe)", "program": "dft", "known_error": "In our tests on 74 crystals, none a known magnet or with a U, 83 quadrupole couplings lay typically 10% from the measured ones, but small ones can be far off, and in four salts with nearly degenerate d orbitals Fe's Mössbauer splittings were mostly 1.6 to 3 times too large."}, "notes": ["The gradients are for atoms at rest. Vzz is the tensor's principal value of largest size. A coupling is the size of eQVzz/h, for the isotope's tabulated quadrupole moment Q (Stone, IAEA, INDC(NDS)-0833, 2021). A site's number counts its element's sites in the structure's order.", "Spin–orbit coupling is left out, which can move the gradients at and beside Cm. In our tests it moved some heavy elements' by next to nothing, and Bi's in Bi₂Se₃ by over half.", "The gradients are those of the magnetic state, whose order, uneven filling of the orbitals or slight distortion can give a site a gradient or an asymmetry that the structure's symmetry forbids. Where it makes a site's atoms differ, the largest is given. An NQR line leaves out the hyperfine field of that order, which would split it.", "The remaining notes are on the crystal's structure and ground state.", "Nearly all the compounds of Cm from which the hull is built are copies of like elements' compounds, so a missing competing phase is likelier than usual.", "In our tests on oxides, the gap in r²SCAN with a U missed measured ones by 0.5 eV on average, and was about as often too wide as too narrow.", "With spin–orbit coupling a gap in r²SCAN+U is usually too narrow, so it needn't be nearer the real one than the gap without.", "r²SCAN+U can choose the wrong magnetic order, or give one to a crystal that really has none."], "caution": "Some of these results are doubtful; see the notes after them.", "structure": {"cell": {"a": 9.129, "b": 11.439, "c": 5.575}, "sites": [["Fe", "4a", 0, 0.1925, 0], ["Cm", "4a", 0, 0.396, 0.423], ["Cm", "8b", 0.1917, 0.1059, 0.4678], ["O", "4a", 0, 0.0405, 0.1409], ["O", "4a", 0, 0.2164, 0.6656], ["O", "8b", 0.1569, 0.262, 0.1722], ["O", "8b", 0.1598, 0.4857, 0.6966]], "relaxed_in": "r²SCAN+U (U = 2.5 eV on Fe)", "starting_structure": "a guess, made by putting other elements into another crystal's structure, with its cell estimated from like compounds, by learned potentials and a fit to DFT's volumes"}, "values": {"sites": {"Fe": {"Vzz_1e21_V_per_m2": -4.75, "asymmetry": 0.16}, "Cm1": {"Vzz_1e21_V_per_m2": null}, "Cm2": {"Vzz_1e21_V_per_m2": null}, "O1": {"Vzz_1e21_V_per_m2": 1.36, "asymmetry": 0.59, "Vzz_axis": "towards a neighbouring Fe", "isotope": "17O", "quadrupole_coupling_size_MHz": 0.841, "highest_NQR_line_MHz": 0.238}, "O2": {"Vzz_1e21_V_per_m2": 3.5, "asymmetry": 0.07, "Vzz_axis": "towards a neighbouring Fe", "isotope": "17O", "quadrupole_coupling_size_MHz": 2.17, "highest_NQR_line_MHz": 0.65}, "O3": {"Vzz_1e21_V_per_m2": 2.59, "asymmetry": 0.2, "Vzz_axis": "at 13° to its shortest bond (to Fe)", "isotope": "17O", "quadrupole_coupling_size_MHz": 1.61, "highest_NQR_line_MHz": 0.478}, "O4": {"Vzz_1e21_V_per_m2": -1.0, "asymmetry": 0.35, "Vzz_axis": "at 47° to its shortest bond (to Cm)", "isotope": "17O", "quadrupole_coupling_size_MHz": 0.621, "highest_NQR_line_MHz": 0.182}}}, "ground_state": {"method": "r²SCAN+U", "program": "dft", "energy_above_hull_meV_per_atom": 1, "magnetic_order": "antiferromagnetic"}, "notes_on_the_results": {"notes": ["In 10²¹ V/m², Vzz comes out as −7.44 (asymmetry 0.48) at Cm1 and −33.4 (asymmetry 0.73) at Cm2. That isn't given as a value, since the f shell may be partly filled, and this calculation can't be relied on for which of its orbitals are filled.", "By Löwdin's projections, O1's p orbital along the axis of Vzz holds 1.66 electrons, and the two across it 1.68 each on average; O2's p orbital along the axis of Vzz holds 1.64 electrons, and the two across it 1.70 each on average; O3's p orbital along the axis of Vzz holds 1.65 electrons, and the two across it 1.68 each on average. These counts move charge from anions to cations, so they compare only between sites with like neighbours, and to about 0.03 electron. In our tests an imbalance of under 0.2 electron followed the gradient poorly.", "The remaining notes are on the crystal's structure and ground state.", "The ground state's band edges weren't searched for again with spin–orbit coupling, so its gap with that may be too wide."]}, "run_times": {"this_property": ["r²SCAN+U single point with electric field gradients (40 atoms, 64 k-points, spin-polarised): 86 s on 16 vCPUs (Intel Xeon).", "r²SCAN+U single point (40 atoms, 64 k-points, spin-polarised): 2.5 min on 16 vCPUs (Intel Xeon).", "Together these used 62 vCPU-minutes."]}}